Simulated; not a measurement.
{"material": "IrTe₂ on 3C-SiC(001)", "family": "contacts to silicon carbide", "design": {"semiconductor": "3C-SiC", "face": "(001)", "contact": "IrTe2"}, "name": "IrTe₂ on 3C-SiC(001)", "semiconductor": "3C-SiC", "semiconductor_face": "(001)", "contact": "IrTe2", "contact_structure": "relaxed from COD 9009106", "contact_space_group": "P-3m1", "spin": "none, so any magnetic order is left out", "terminating_element": null, "segregated_element": null, "method": "Periodic cells of alternating semiconductor and contact, each with two interfaces and its own orientation of the contact, which takes the strain. The learned potential PET-MAD chose each cell's endings and arrangement. Our DFT code then relaxed all but the semiconductor's middle in r²SCAN (PAW, 480 eV). A barrier joins r²SCAN's Fermi level to the bulk's HSE06 band edges through the electrostatic potential in that middle, with spin–orbit coupling in the valence edge. It and the interface energy are means of the cell's two interfaces. The interface energy is against the bulk semiconductor and the strained contact, whose strain energy is the learned potential's, at the chemical potentials given, which are in the middle of any range that is left free, and against the pure element for any added atoms. That with no reservoir has each cell at the potentials that favour it least, of those that the two crystals allow. A relaxation has settled once its forces are under 0.12 eV/Å and the next step promises under 0.03 eV, or once they are under 0.35 eV/Å and two steps have gained under 0.03 eV.", "check_against_measurements": {"summary": "This method failed its comparison with measurements on such contacts. Against 8 published barriers of cleanly laid or reacted contacts on bare 6H-SiC, it was 0.39 eV off (root mean square), and 0.18 eV too high on average. Seven more, on oxygen-covered 3C-SiC, were 0.71 eV too low. Over all 15, the difference between two contacts was 0.51 eV off, which is worse than the 0.41 eV of predicting none, and had the right sign in only 12 of 23 pairs that differ by 0.2 eV or more. Most compounds, and interface energies, are unchecked. The calculated gaps are 0.11 to 0.14 eV under the measured ones in Hara's thesis (Kyoto University). So these values are this method's, and aren't known to be a real contact's.", "properties": {}}, "notes": ["with one cell, the barrier is that of the arrangement found, and another search could give a different one", "every interface is clean and at 0 K; the search lets the outer 3 to 4 Å of each crystal mix, which for a reactive metal can take up most or all of the contact, as that may be only 11 Å thick", "the search is short and can miss the lowest arrangement, and the barriers have no image lowering or band bending", "the k-mesh is shifted to leave out the zone's centre, so states at a band's very edge aren't sampled; a negative barrier means that the Fermi level lies in the band, and its size is rough", "VASP supplied the band edges' small steps from the k-mesh to the true extrema, and the spin–orbit shift"], "caution": "Some of these results are doubtful; see the notes after them.", "electron_barrier_eV": -0.01, "hole_barrier_eV": 2.23, "hse06_band_gap_eV": 2.22, "interface_energy_J_per_m2": 1.63, "interface_energy_with_no_reservoir_J_per_m2": 2.08, "values_are": "means over the cells", "cells_without_a_result": 0, "barrier_standard_error_eV": 0.27, "barrier_standard_error_is": "from the 0.27 eV by which such a contact's cells usually scatter", "chemical_potentials_against_the_elements_eV": {"Si": -0.36, "C": -0.36, "Ir": -0.46, "Te": -0.23}, "cells": [{"contact_face": "(10-11)", "contact_strains_percent": [3.7, -5.6], "area_angstrom2": 75.8, "formula": "C80Ir10Si88Te26", "electron_barrier_eV": -0.01, "hole_barrier_eV": 2.23, "interface_energy_J_per_m2": 1.63, "rough_electron_barriers_at_the_semiconductors_upper_and_lower_faces_from_the_field_in_its_middle_eV": [-0.16, 0.15], "k_mesh": [4, 4, 1], "largest_force_eV_per_angstrom": 0.032, "relaxation_settled": true, "thickest_mixed_layer_angstrom": 0.0, "contact_atoms": 36, "contact_atoms_over_3.6_angstrom_from_the_semiconductors": 26, "structure_from_the_learned_potential": {"lattice_angstrom": [[6.157, 6.157, 0.0], [-6.157, 6.157, 0.0], [2.546, 0.022, 37.767]], "species": ["Te", "Ir", "Te", "Te", "Te", "Te", "Te", "Te", "Te", "Te", "Te", "Ir", "Si", "Si", "Si", "Si", "Si", "Si", "Si", "Si", "C", "C", "C", "C", "C", "C", "C", "C", "Si", "Si", "Si", "Si", "Si", "Si", "Si", "Si", "C", "C", "C", "C", "C", "C", "C", "C", "Si", "Si", "Si", "Si", "Si", "Si", "Si", "Si", "C", "C", "C", "C", "C", "C", "C", "C", "Si", "Si", "Si", "Si", "Si", "Si", "Si", "Si", "C", "C", "C", "C", "C", "C", "C", "C", "Si", "Si", "Si", "Si", "Si", "Si", "Si", "Si", "C", "C", "C", "C", "C", "C", "C", "C", "Si", "Si", "Si", "Si", "Si", "Si", "Si", "Si", "C", "C", "C", "C", "C", "C", "C", "C", "Si", "Si", "Si", "Si", "Si", "Si", "Si", "Si", "C", "C", "C", "C", "C", "C", "C", "C", "Si", "Si", "Si", "Si", "Si", "Si", "Si", "Si", "C", "C", "C", "C", "C", "C", "C", "C", "Si", "Si", "Si", "Si", "Si", "Si", "Si", "Si", "C", "C", "C", "C", "C", "C", "C", "C", "Si", "Si", "Si", "Si", "Si", "Si", "Si", "Si", "C", "C", "C", "C", "C", "C", "C", "C", "Si", "Si", "Si", "Si", "Si", "Si", "Si", "Si", "Ir", "Te", "Te", "Te", "Te", "Ir", "Te", "Te", "Te", "Te", "Te", "Te", "Ir", "Ir", "Ir", "Te", "Te", "Te", "Te", "Te", "Te", "Ir", "Ir", "Ir"], "cartesian_positions_angstrom": [[1.782, 7.5, -15.566], [-4.692, 6.849, -16.458], [-0.653, 1.26, -15.111], [-2.418, 7.478, -15.523], [-0.657, 4.202, -15.008], [1.227, 10.633, -15.121], [3.374, 4.448, -14.873], [-0.009, 7.684, -12.27], [3.469, 7.251, -12.186], [-3.486, 8.163, -12.187], [-3.051, 4.633, -12.115], [3.104, 4.62, -12.072], [-1.42, 10.786, -10.41], [1.433, 4.62, -10.405], [1.624, 7.683, -10.379], [-1.63, 7.714, -10.377], [1.187, 10.789, -10.373], [-1.171, 4.614, -10.36], [-1.169, 1.511, -10.198], [1.159, 1.577, -10.192], [1.532, 9.235, -9.32], [-1.535, 6.169, -9.311], [-1.542, 9.23, -9.29], [1.536, 6.175, -9.283], [-1.511, 3.099, -9.258], [-4.645, 6.145, -9.261], [4.653, 6.124, -9.209], [1.504, 3.119, -9.206], [-3.074, 3.095, -8.213], [-3.084, 6.145, -8.21], [3.086, 6.156, -8.183], [3.069, 3.088, -8.182], [-0.005, 9.212, -8.182], [0.005, 6.19, -8.176], [0.002, 12.292, -8.104], [-0.002, 3.107, -8.102], [3.076, 7.709, -7.109], [-3.077, 7.69, -7.109], [-3.08, 4.62, -7.106], [3.077, 4.622, -7.089], [-0.002, 7.702, -7.08], [0.007, 10.742, -7.071], [-0.009, 4.657, -7.069], [-0.0, 1.542, -7.052], [-1.546, 7.697, -5.994], [1.545, 7.701, -5.995], [1.547, 10.766, -5.988], [-1.549, 4.63, -5.988], [-4.608, 7.696, -5.986], [-1.543, 10.768, -5.986], [4.608, 7.701, -5.986], [1.541, 4.629, -5.986], [-1.543, 3.085, -4.905], [-1.544, 6.163, -4.902], [-4.615, 6.154, -4.905], [1.541, 3.083, -4.905], [1.542, 6.164, -4.903], [1.543, 9.233, -4.902], [-1.543, 9.233, -4.903], [4.615, 6.156, -4.905], [0.0, 0.0, -3.81], [0.0, 3.079, -3.81], [-3.079, 3.079, -3.81], [-3.079, 6.157, -3.81], [3.079, 3.079, -3.81], [3.079, 6.157, -3.81], [0.0, 6.157, -3.81], [0.0, 9.236, -3.81], [0.0, 1.539, -2.721], [0.0, 4.618, -2.721], [-3.079, 4.618, -2.721], [-3.079, 7.696, -2.721], [3.079, 4.618, -2.721], [3.079, 7.696, -2.721], [0.0, 7.696, -2.721], [0.0, 10.775, -2.721], [1.539, 10.775, -1.633], [1.539, 1.539, -1.633], [4.618, 7.696, -1.633], [-1.539, 4.618, -1.633], [-1.539, 7.696, -1.633], [4.618, 4.618, -1.633], [1.539, 4.618, -1.633], [1.539, 7.696, -1.633], [-4.618, 6.157, -0.544], [1.539, 3.079, -0.544], [-1.539, 3.079, -0.544], [-1.539, 6.157, -0.544], [-1.539, 9.236, -0.544], [4.618, 6.157, -0.544], [1.539, 6.157, -0.544], [1.539, 9.236, -0.544], [-3.079, 3.079, 0.544], [-3.079, 6.157, 0.544], [0.0, 0.0, 0.544], [0.0, 3.079, 0.544], [0.0, 6.157, 0.544], [0.0, 9.236, 0.544], [3.079, 3.079, 0.544], [3.079, 6.157, 0.544], [-3.079, 4.618, 1.633], [-3.079, 7.696, 1.633], [0.0, 1.539, 1.633], [0.0, 4.618, 1.633], [0.0, 7.696, 1.633], [0.0, 10.775, 1.633], [3.079, 4.618, 1.633], [3.079, 7.696, 1.633], [4.618, 7.696, 2.721], [-1.539, 4.618, 2.721], [-4.618, 4.618, 2.721], [1.539, 1.539, 2.721], [1.539, 4.618, 2.721], [1.539, 7.696, 2.721], [-1.539, 7.696, 2.721], [4.618, 4.618, 2.721], [-1.539, 3.079, 3.81], [-1.539, 6.157, 3.81], [-4.618, 6.157, 3.81], [1.539, 3.079, 3.81], [1.539, 6.157, 3.81], [1.539, 9.236, 3.81], [-1.539, 9.236, 3.81], [4.618, 6.157, 3.81], [0.001, -0.001, 4.897], [-0.002, 3.076, 4.896], [-3.079, 3.077, 4.896], [-3.079, 6.156, 4.898], [3.081, 3.077, 4.895], [3.078, 6.154, 4.898], [0.001, 6.153, 4.898], [0.0, 9.234, 4.896], [-3.082, 4.615, 5.99], [0.004, 10.773, 5.99], [0.003, 7.695, 5.99], [3.075, 7.695, 5.99], [3.08, 4.612, 5.992], [-3.075, 7.698, 5.992], [-0.004, 1.54, 5.993], [-0.004, 4.611, 5.993], [1.538, 4.603, 7.072], [-1.533, 10.773, 7.073], [-1.531, 7.69, 7.075], [1.54, 1.545, 7.072], [-1.547, 4.613, 7.076], [4.609, 7.69, 7.076], [1.54, 10.767, 7.078], [1.54, 7.695, 7.078], [-4.619, 6.163, 8.152], [1.54, 6.142, 8.153], [-1.514, 9.233, 8.168], [-1.565, 3.073, 8.174], [4.616, 6.152, 8.177], [-1.536, 6.15, 8.175], [1.539, 3.074, 8.19], [1.539, 9.231, 8.195], [-6.136, 6.163, 9.241], [3.056, 6.134, 9.246], [0.024, 6.137, 9.245], [-3.098, 6.161, 9.238], [-3.035, 9.227, 9.244], [-0.041, 3.072, 9.249], [0.003, 9.234, 9.286], [-3.084, 3.072, 9.29], [0.018, 7.661, 10.357], [-3.056, 7.699, 10.344], [-0.025, 1.542, 10.351], [3.052, 7.65, 10.369], [0.027, 10.808, 10.361], [3.1, 4.6, 10.357], [-0.007, 4.602, 10.355], [-3.1, 4.648, 10.356], [1.541, 1.841, 11.357], [1.553, 4.222, 11.352], [4.597, 7.364, 11.406], [-1.523, 7.364, 11.399], [-1.56, 4.929, 11.399], [4.646, 4.923, 11.403], [1.528, 7.727, 11.483], [1.545, 10.733, 11.495], [1.562, 9.185, 13.196], [-1.149, 9.223, 13.254], [-1.899, 3.068, 13.253], [-4.608, 6.454, 13.311], [1.318, 5.816, 13.298], [1.731, 7.507, 15.378], [-4.46, 3.716, 16.397], [-0.238, 4.147, 16.708], [3.728, 4.204, 16.697], [-0.48, 7.222, 16.62], [-2.212, 1.061, 16.609], [-4.25, 7.205, 17.079], [1.763, 3.38, 18.265], [-0.356, 9.464, 18.111], [-2.374, 3.291, 18.092], [-0.332, -0.498, 19.453], [-2.779, 5.673, 19.082], [1.809, 5.647, 19.641], [-0.426, 2.868, 19.842], [-2.298, 9.056, 19.872], [-4.493, 2.803, 19.769], [3.86, 5.138, 21.258], [-4.446, 5.175, 21.049], [-0.107, 5.012, 21.357]]}, "structure_relaxed_in_r2scan": {"lattice_angstrom": [[6.157, 6.157, 0.0], [-6.157, 6.157, 0.0], [2.488, 0.067, 37.781]], "species": ["Te", "Ir", "Te", "Te", "Te", "Te", "Te", "Te", "Te", "Te", "Te", "Ir", "Si", "Si", "Si", "Si", "Si", "Si", "Si", "Si", "C", "C", "C", "C", "C", "C", "C", "C", "Si", "Si", "Si", "Si", "Si", "Si", "Si", "Si", "C", "C", "C", "C", "C", "C", "C", "C", "Si", "Si", "Si", "Si", "Si", "Si", "Si", "Si", "C", "C", "C", "C", "C", "C", "C", "C", "Si", "Si", "Si", "Si", "Si", "Si", "Si", "Si", "C", "C", "C", "C", "C", "C", "C", "C", "Si", "Si", "Si", "Si", "Si", "Si", "Si", "Si", "C", "C", "C", "C", "C", "C", "C", "C", "Si", "Si", "Si", "Si", "Si", "Si", "Si", "Si", "C", "C", "C", "C", "C", "C", "C", "C", "Si", "Si", "Si", "Si", "Si", "Si", "Si", "Si", "C", "C", "C", "C", "C", "C", "C", "C", "Si", "Si", "Si", "Si", "Si", "Si", "Si", "Si", "C", "C", "C", "C", "C", "C", "C", "C", "Si", "Si", "Si", "Si", "Si", "Si", "Si", "Si", "C", "C", "C", "C", "C", "C", "C", "C", "Si", "Si", "Si", "Si", "Si", "Si", "Si", "Si", "C", "C", "C", "C", "C", "C", "C", "C", "Si", "Si", "Si", "Si", "Si", "Si", "Si", "Si", "Ir", "Te", "Te", "Te", "Te", "Ir", "Te", "Te", "Te", "Te", "Te", "Te", "Ir", "Ir", "Ir", "Te", "Te", "Te", "Te", "Te", "Te", "Ir", "Ir", "Ir"], "cartesian_positions_angstrom": [[1.816, 7.483, -15.602], [-4.677, 6.855, -16.5], [-0.647, 1.247, -15.154], [-2.394, 7.5, -15.589], [-0.604, 4.188, -15.048], [1.298, 10.689, -15.14], [3.47, 4.422, -14.956], [-0.01, 7.682, -12.261], [3.481, 7.212, -12.184], [-3.523, 8.181, -12.187], [-3.049, 4.621, -12.139], [3.087, 4.616, -12.057], [-1.428, 10.782, -10.4], [1.436, 4.616, -10.383], [1.628, 7.67, -10.371], [-1.631, 7.718, -10.376], [1.206, 10.783, -10.371], [-1.193, 4.61, -10.354], [-1.182, 1.51, -10.198], [1.168, 1.572, -10.192], [1.532, 9.226, -9.309], [-1.536, 6.171, -9.304], [-1.544, 9.23, -9.279], [1.535, 6.166, -9.265], [-1.513, 3.097, -9.242], [-4.645, 6.138, -9.25], [4.65, 6.122, -9.198], [1.503, 3.112, -9.191], [-3.077, 3.093, -8.209], [-3.084, 6.144, -8.207], [3.085, 6.152, -8.18], [3.069, 3.085, -8.18], [-0.006, 9.204, -8.18], [0.001, 6.192, -8.174], [0.0, 12.288, -8.104], [-0.004, 3.103, -8.099], [3.076, 7.706, -7.098], [-3.076, 7.688, -7.099], [-3.081, 4.618, -7.098], [3.078, 4.618, -7.08], [-0.002, 7.699, -7.068], [0.007, 10.739, -7.064], [-0.012, 4.654, -7.062], [-0.0, 1.537, -7.045], [-1.547, 7.694, -5.991], [1.546, 7.7, -5.992], [1.547, 10.764, -5.988], [-1.55, 4.629, -5.987], [-4.608, 7.694, -5.985], [-1.544, 10.766, -5.986], [4.608, 7.699, -5.985], [1.541, 4.627, -5.986], [-1.543, 3.084, -4.9], [-1.545, 6.161, -4.895], [-4.615, 6.152, -4.9], [1.541, 3.081, -4.9], [1.543, 6.162, -4.898], [1.544, 9.233, -4.896], [-1.543, 9.231, -4.897], [4.615, 6.154, -4.9], [0.0, 0.0, -3.81], [0.0, 3.079, -3.81], [-3.079, 3.079, -3.81], [-3.079, 6.157, -3.81], [3.079, 3.079, -3.81], [3.079, 6.157, -3.81], [0.0, 6.157, -3.81], [0.0, 9.236, -3.81], [0.0, 1.539, -2.721], [0.0, 4.618, -2.721], [-3.079, 4.618, -2.721], [-3.079, 7.696, -2.721], [3.079, 4.618, -2.721], [3.079, 7.696, -2.721], [0.0, 7.696, -2.721], [0.0, 10.775, -2.721], [1.539, 10.775, -1.633], [1.539, 1.539, -1.633], [4.618, 7.696, -1.633], [-1.539, 4.618, -1.633], [-1.539, 7.696, -1.633], [4.618, 4.618, -1.633], [1.539, 4.618, -1.633], [1.539, 7.696, -1.633], [-4.618, 6.157, -0.544], [1.539, 3.079, -0.544], [-1.539, 3.079, -0.544], [-1.539, 6.157, -0.544], [-1.539, 9.236, -0.544], [4.618, 6.157, -0.544], [1.539, 6.157, -0.544], [1.539, 9.236, -0.544], [-3.079, 3.079, 0.544], [-3.079, 6.157, 0.544], [0.0, 0.0, 0.544], [0.0, 3.079, 0.544], [0.0, 6.157, 0.544], [0.0, 9.236, 0.544], [3.079, 3.079, 0.544], [3.079, 6.157, 0.544], [-3.079, 4.618, 1.633], [-3.079, 7.696, 1.633], [0.0, 1.539, 1.633], [0.0, 4.618, 1.633], [0.0, 7.696, 1.633], [0.0, 10.775, 1.633], [3.079, 4.618, 1.633], [3.079, 7.696, 1.633], [4.618, 7.696, 2.721], [-1.539, 4.618, 2.721], [-4.618, 4.618, 2.721], [1.539, 1.539, 2.721], [1.539, 4.618, 2.721], [1.539, 7.696, 2.721], [-1.539, 7.696, 2.721], [4.618, 4.618, 2.721], [-1.539, 3.079, 3.81], [-1.539, 6.157, 3.81], [-4.618, 6.157, 3.81], [1.539, 3.079, 3.81], [1.539, 6.157, 3.81], [1.539, 9.236, 3.81], [-1.539, 9.236, 3.81], [4.618, 6.157, 3.81], [0.001, -0.0, 4.899], [-0.002, 3.077, 4.897], [-3.079, 3.077, 4.897], [-3.079, 6.157, 4.899], [3.081, 3.077, 4.897], [3.078, 6.154, 4.898], [0.001, 6.154, 4.899], [0.001, 9.234, 4.897], [-3.081, 4.616, 5.988], [0.004, 10.773, 5.988], [0.005, 7.694, 5.988], [3.076, 7.694, 5.988], [3.083, 4.611, 5.991], [-3.074, 7.698, 5.991], [-0.003, 1.541, 5.991], [-0.003, 4.611, 5.991], [1.54, 4.603, 7.072], [-1.53, 10.774, 7.076], [-1.529, 7.691, 7.077], [1.54, 1.546, 7.074], [-1.546, 4.617, 7.078], [4.61, 7.691, 7.078], [1.541, 10.767, 7.08], [1.541, 7.698, 7.08], [-4.616, 6.163, 8.149], [1.542, 6.142, 8.147], [-1.511, 9.233, 8.164], [-1.565, 3.075, 8.166], [4.618, 6.153, 8.173], [-1.537, 6.153, 8.173], [1.541, 3.074, 8.187], [1.541, 9.232, 8.192], [-6.133, 6.16, 9.245], [3.057, 6.138, 9.244], [0.027, 6.14, 9.242], [-3.099, 6.159, 9.245], [-3.029, 9.229, 9.244], [-0.046, 3.073, 9.246], [0.005, 9.234, 9.292], [-3.081, 3.076, 9.294], [0.026, 7.658, 10.35], [-3.056, 7.702, 10.335], [-0.02, 1.544, 10.338], [3.055, 7.653, 10.357], [0.027, 10.805, 10.359], [3.101, 4.6, 10.344], [-0.009, 4.602, 10.341], [-3.1, 4.646, 10.357], [1.542, 1.846, 11.355], [1.548, 4.249, 11.354], [4.601, 7.383, 11.396], [-1.518, 7.38, 11.39], [-1.554, 4.913, 11.398], [4.642, 4.905, 11.402], [1.536, 7.71, 11.494], [1.543, 10.732, 11.512], [1.558, 9.175, 13.197], [-1.138, 9.204, 13.268], [-1.929, 3.055, 13.267], [-4.612, 6.48, 13.309], [1.415, 5.818, 13.32], [1.659, 7.559, 15.428], [-4.494, 3.784, 16.371], [-0.22, 4.125, 16.639], [3.731, 4.165, 16.661], [-0.543, 7.254, 16.664], [-2.259, 1.131, 16.591], [-4.418, 7.212, 17.135], [1.752, 3.398, 18.254], [-0.368, 9.525, 18.13], [-2.374, 3.365, 18.053], [-0.322, -0.45, 19.456], [-2.75, 5.753, 19.038], [1.809, 5.679, 19.619], [-0.451, 2.934, 19.822], [-2.322, 9.102, 19.859], [-4.478, 2.822, 19.72], [3.854, 5.162, 21.242], [-4.436, 5.194, 21.025], [-0.088, 5.076, 21.312]]}}], "notes_on_the_results": {"notes": ["at electron barriers under 0.02 eV the Fermi level is inside r²SCAN's own conduction band, whose electrons may hold the barrier up", "the search could add or remove atoms at the chemical potentials given, as if from a reservoir, and the interface energy includes what that gained; had the two crystals been their only source, with pure elements left over, the same cells would give 2.08 J/m², or less if those elements reacted in turn"]}, "run_times": ["structure search with the learned potential PET-MAD, 2 runs (195 to 204 atoms): 813 to 826 s each on 16 vCPUs (AMD EPYC).", "r²SCAN relaxation in our DFT code (204 atoms): 209 s on 16 vCPUs (AMD EPYC).", "r²SCAN single point in our DFT code (204 atoms): 691 s on 16 vCPUs (AMD EPYC)."]}